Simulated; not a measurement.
{"material": "amorphous Ta₅₈Pb₃₆Nb₆ oxide", "family": "optical oxide films and glasses", "design": {"base": "Ta", "second": "Nb", "second_percent": 6, "third": "Pb", "third_percent": 36, "fourth": null, "fourth_percent": 0}, "nominal_atomic_percent": {"Nb": 2.03, "O": 66.22, "Pb": 12.16, "Ta": 19.59}, "method": "One cell of this glass, which learned potentials quenched from the melt and DFT then relaxed. One cell's values scatter about the glass's. Springs kept the hot anions from pairing. So fast a quench leaves more disorder than a real glass has, and the composition may really crystallise or unmix. VASP then calculated the cells in r²SCAN+rVV10 at one k-point, without spin. A cell counts as relaxed if no force is over 0.15 eV/Å. A learned potential proposes how the ions follow a strain or a field, and directions in which it slides are pinned. That can leave one cell's modulus a fifth too high. The moduli are Voigt's averages, an upper bound. Neighbours are counted within 1.32 times the cation's usual distance to its three nearest anions, and their means are over the cations. The mean bond length averages each kind of bond's median. The formation energy is from the elements' crystals and molecules, whose runs had their own cutoff and k-meshes, with no correction. The electrons' responses are plain r²SCAN's. The spectrum is of independent electrons on a finer mesh, with the empty bands raised by HSE06's shift. Tauc's line is fitted where α is 30,000 to 200,000 per cm, and no gap is given where it ends well below the cells' lowest transitions. The index is at 633 nm, from ε∞ in a finite field, with that spectrum's dispersion.", "check_against_measurements": {"summary": "Against measurements on dense films and bulk glasses of oxides and oxynitrides, this method's mean error, and its root-mean-square error in a change, were: density 1% low and 5% (45 cases); Young's modulus 18% low and 21% (29 cases); index 1% high and 3% (34 cases); dielectric constant κ 3% low and 37% (76 cases); Tauc gap 13% low and 23% (31 cases, and 1 with no value). Over amorphous materials of all sorts, they were 1% high and 2% for 50 bond lengths, and 1% high and 13% for 53 coordination numbers. No formation energy or thermal conductivity was compared.", "properties": {"density": {"bar": "met", "least_change_taken_as_resolved": "12%"}, "Young's modulus": {"bar": "missed, with an error in a change of 21% (23% among films), against a bar of 11% and 64% for predicting no change", "least_change_taken_as_resolved": "26%"}, "refractive index": {"bar": "missed, with an error in a change of 4.1% among films, against a bar of 3.5% and 19% for predicting no change", "least_change_taken_as_resolved": "7%"}, "dielectric constant κ": {"bar": "missed, with an error in a change of 37% (45% among films), against a bar of 15% and 90% for predicting no change", "least_change_taken_as_resolved": "57%"}, "Tauc gap": {"bar": "missed, with an error in a change of 23%, against a bar of 9% and 39% for predicting no change", "least_change_taken_as_resolved": "26%"}, "mean bond length": {"bar": "missed, with an error in a change of 2.7% among films, against a bar of 2% and 22% for predicting no change", "least_change_taken_as_resolved": "4%"}, "mean coordination number": {"bar": "missed, with an error in a change of 13% (15% among films), against a bar of 10% and 69% for predicting no change", "least_change_taken_as_resolved": "17%"}}}, "atoms_in_the_cell": {"Nb": 2, "O": 67, "Pb": 12, "Ta": 20}, "density_g_per_cm3": 7.88, "youngs_modulus_gpa": 64.421, "mean_coordination": 5.706, "mean_bond_length_angstrom": 2.164, "formation_energy_ev_per_atom": -2.631, "bulk_modulus_gpa": 58.295, "shear_modulus_gpa": 24.48, "failures": [], "structure_from_the_learned_potential": {"cubic_cell_side_angstrom": 11.667, "positions_angstrom": {"Nb": [[6.178, 2.425, 6.602], [1.837, 6.943, 8.445]], "O": [[9.151, 0.871, 8.514], [10.241, 4.788, 4.871], [6.207, 1.665, 8.388], [5.492, 9.816, 7.733], [11.465, 6.578, 3.643], [3.01, 6.691, 6.78], [6.292, 1.594, 11.163], [2.001, 0.429, 5.656], [6.88, 11.266, 9.325], [4.632, 10.799, 10.38], [9.148, 8.379, 4.114], [6.908, 5.939, 9.834], [0.44, 2.786, 4.606], [3.764, 8.879, 5.544], [7.221, 4.546, 0.35], [6.939, 7.733, 0.842], [3.207, 10.8, 8.068], [8.061, 3.253, 9.603], [8.762, 0.843, 11.321], [5.359, 0.03, 1.357], [9.987, 4.438, 11.512], [6.843, 4.194, 6.418], [8.081, 9.843, 2.056], [5.748, 7.183, 3.794], [2.097, 4.286, 2.835], [0.067, 6.502, 7.83], [4.478, 3.604, 7.409], [10.069, 8.469, 8.701], [10.254, 11.504, 2.069], [10.719, 1.782, 6.454], [0.858, 1.912, 1.577], [2.019, 10.384, 2.627], [11.433, 9.623, 3.829], [5.761, 7.136, 6.64], [8.795, 6.102, 2.438], [8.542, 10.284, 7.099], [0.818, 7.24, 10.136], [1.079, 10.415, 9.769], [9.399, 7.01, 11.057], [2.992, 0.08, 0.652], [2.566, 5.229, 8.656], [10.348, 8.731, 1.564], [9.608, 5.454, 8.954], [11.389, 2.039, 10.876], [1.297, 3.553, 7.369], [5.365, 2.26, 4.877], [4.361, 5.193, 5.293], [4.404, 9.173, 1.937], [4.511, 6.339, 1.226], [8.146, 6.262, 5.385], [8.735, 9.692, 10.989], [6.625, 4.681, 3.655], [7.876, 1.609, 6.267], [4.704, 0.743, 6.724], [3.938, 1.333, 9.589], [3.143, 1.494, 3.062], [3.415, 8.082, 8.915], [2.821, 2.773, 5.63], [9.346, 11.294, 4.713], [1.266, 8.841, 7.429], [1.447, 4.067, 0.222], [11.177, 10.885, 6.998], [4.426, 11.267, 4.085], [11.07, 3.978, 2.327], [1.159, 1.037, 8.08], [1.606, 5.181, 5.27], [3.846, 2.66, 0.465]], "Pb": [[3.027, 6.901, 4.44], [0.498, 0.302, 3.436], [9.37, 3.902, 6.846], [2.884, 9.43, 10.83], [1.878, 2.705, 9.592], [8.17, 3.917, 2.261], [10.821, 11.507, 11.367], [7.623, 9.099, 8.8], [10.843, 8.666, 6.449], [0.756, 8.284, 2.301], [5.175, 4.977, 11.026], [7.584, 0.491, 1.619]], "Ta": [[0.963, 1.988, 6.363], [5.032, 11.571, 8.549], [4.525, 0.928, 11.396], [3.791, 1.141, 5.062], [0.337, 4.546, 3.973], [4.43, 8.317, 7.109], [6.296, 5.675, 5.148], [7.791, 1.3, 9.768], [9.659, 10.102, 3.268], [9.407, 0.174, 6.672], [3.054, 4.537, 6.715], [1.353, 10.716, 7.994], [5.49, 7.628, 2.011], [10.663, 6.956, 9.48], [11.419, 3.416, 0.497], [8.741, 8.46, 0.607], [9.51, 6.543, 4.043], [3.759, 10.97, 2.331], [8.329, 4.928, 10.435], [2.467, 2.802, 1.806]]}}, "structure_relaxed_by_dft": {"cubic_cell_side_angstrom": 11.577, "positions_angstrom": {"Nb": [[6.102, 2.315, 6.451], [1.856, 6.889, 8.472]], "O": [[9.16, 0.985, 8.323], [10.282, 4.74, 4.823], [6.263, 1.592, 8.266], [5.516, 9.699, 7.909], [11.532, 6.412, 3.455], [3.103, 6.586, 6.802], [6.518, 1.738, 11.135], [1.879, 0.279, 5.634], [6.976, 11.232, 9.387], [4.774, 10.939, 10.529], [9.468, 8.092, 4.422], [6.291, 5.901, 9.233], [0.438, 2.679, 4.494], [3.762, 8.901, 5.843], [6.857, 4.732, 0.076], [6.571, 7.466, 0.854], [3.171, 10.691, 8.421], [7.975, 3.37, 9.412], [8.99, 0.872, 11.058], [5.248, 0.249, 1.45], [11.043, 5.51, 11.236], [6.795, 4.045, 6.152], [7.981, 9.138, 2.452], [5.436, 7.22, 3.846], [2.115, 4.101, 2.795], [0.071, 6.23, 8.032], [4.492, 3.443, 7.288], [10.129, 8.351, 9.212], [10.017, 11.141, 1.979], [10.597, 1.641, 6.256], [0.781, 2.065, 1.396], [1.873, 10.458, 2.004], [11.543, 9.456, 3.624], [5.858, 7.009, 6.491], [8.67, 6.147, 2.232], [8.607, 10.09, 7.19], [1.054, 7.27, 10.126], [0.804, 10.37, 9.718], [8.783, 6.71, 10.933], [2.94, 0.81, 0.647], [2.627, 5.08, 8.604], [10.238, 8.311, 1.581], [9.297, 5.561, 8.763], [11.082, 2.706, 10.701], [1.226, 3.502, 7.284], [5.276, 2.037, 4.77], [4.303, 5.082, 5.242], [4.333, 9.303, 1.812], [3.967, 6.47, 1.33], [8.076, 5.989, 5.068], [8.321, 9.458, 11.361], [6.289, 4.781, 3.309], [7.751, 1.345, 6.086], [4.609, 0.602, 6.745], [4.086, 1.511, 9.572], [3.035, 1.407, 3.118], [3.588, 7.855, 8.992], [2.77, 2.619, 5.624], [9.373, 10.975, 4.692], [1.326, 8.641, 7.55], [1.909, 4.027, 0.165], [11.137, 10.711, 6.972], [4.097, 10.947, 4.056], [10.916, 4.115, 2.194], [1.133, 1.001, 8.023], [1.637, 5.106, 5.253], [4.251, 2.988, 0.666]], "Pb": [[2.912, 7.101, 4.604], [0.421, 0.263, 3.29], [9.272, 3.969, 6.806], [2.916, 9.476, 10.599], [1.919, 2.736, 9.429], [7.736, 3.916, 1.95], [11.165, 0.37, 11.367], [7.7, 9.045, 9.049], [10.486, 8.513, 6.789], [0.857, 8.112, 2.003], [4.519, 5.136, 11.048], [7.715, 11.33, 1.094]], "Ta": [[0.915, 1.91, 6.283], [5.093, 11.493, 8.629], [4.721, 1.232, 11.374], [3.689, 0.943, 5.092], [0.492, 4.452, 3.881], [4.584, 8.136, 7.24], [6.162, 5.625, 4.962], [7.881, 1.43, 9.64], [9.683, 9.744, 3.285], [9.292, 0.144, 6.559], [3.057, 4.443, 6.672], [1.279, 10.59, 7.979], [5.164, 7.635, 2.037], [10.65, 6.647, 9.666], [0.035, 3.893, 0.436], [8.5, 7.969, 0.875], [9.566, 6.324, 3.867], [3.628, 11.109, 2.224], [7.73, 5.201, 10.009], [2.563, 2.667, 1.649]]}}, "run_times": ["melt and quench on the learned potential PET-MAD-S 1.6 (with VASP's single points, to correct its pressure), 6 runs (101 to 103 atoms): 6,853 to 7,705 s each on 4 vCPUs (AMD EPYC).", "r²SCAN+rVV10 relaxation in VASP, 6 runs (101 to 103 atoms): 1,138 to 5,134 s each on 16 vCPUs (AMD EPYC, Intel Xeon).", "r²SCAN response to a field in VASP, 4 runs (101 to 103 atoms): 2,948 to 3,946 s each on 16 vCPUs (AMD EPYC, Intel Xeon).", "r²SCAN response to a field in VASP (again, by damped steps, as the Born charges had missed their sum rule), 3 runs (101 atoms): 3,729 to 4,961 s each on 16 vCPUs (AMD EPYC, Intel Xeon).", "r²SCAN+rVV10 force constants in VASP, 4 runs (101 to 103 atoms): 729 to 1,498 s each on 16 vCPUs (AMD EPYC, Intel Xeon).", "r²SCAN+rVV10 elastic constants in VASP, 6 runs (101 to 103 atoms): 1,105 to 1,823 s each on 16 vCPUs (AMD EPYC, Intel Xeon).", "HSE06 levels in VASP, 4 runs (101 to 103 atoms): 349 to 521 s each on 16 vCPUs (AMD EPYC, Intel Xeon).", "r²SCAN optical spectrum in VASP, 4 runs (101 to 103 atoms): 983 to 1,113 s each on 16 vCPUs (AMD EPYC, Intel Xeon)."]}